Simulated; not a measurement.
{"step": "MoO2Cl2* + B* → MoO2Cl* + BCl*", "face": "Mo(111)", "about": "Part of a network of reactions for the thermal atomic layer deposition of Mo on itself. The slab was cut from the crystal at rev-vdW-DF2's lattice (a = 3.149 Å), and is 9.7 Å thick, with its lowest 50% of atoms held. In rev-vdW-DF2 its surface energy is 8% above that of the lowest face that was tried, (110). In rev-vdW-DF2's tests of this slab with Cl, CO and an adatom, a finer k-mesh than the energies' moved an energy of adsorption by up to 0.03 eV (1.5%), a wider cell (where the site was the same) by 0.010 eV (0.6%), and more held layers by 0.06 eV (3.7%), where the percentages are of those energies' mean size.", "method": "Plane-wave PAW DFT in our DFT code. rev-vdW-DF2 made the structures and vibrations, from starts that learned potentials proposed, and r²SCAN+rVV10, optB88-vdW and RPBE are single points on those structures. optB88-vdW is close kin to rev-vdW-DF2, so their agreement shows little, and RPBE has no dispersion, so it binds large fragments too weakly. A star marks what is adsorbed. Each fragment is alone in its cell on a clean face, where a film that grows is crowded and rough. Energies are electronic, with no zero-point energy unless they say so. The slab is Mo84, with its lowest 42 atoms held, in a cell of 1.20 nm² by 25 Å, with a dipole correction. Its k-mesh is 2×2 shifted for structures and 3×3 shifted for energies, which are extrapolated from a Gaussian smearing of 0.2 eV. Each energy had a search for lower electronic states. rev-vdW-DF2's also tested for a magnet, and the other methods have spin only where it found one. Wavenumbers are with the slab held still, so by the reduced mass the stretch of a bond to one of its atoms is too low, by up to about half where that atom is much the lighter. Reactants and products are each at their lowest found, and apart, from runs that aren't among those timed here. For a metal complex that any cycle doses, a whole silane, H2, O2, O3 and N2O, that is only among the forms in which it lands from the gas. Atoms count as bonded within 1.22 times the sum of their covalent radii plus 0.1 Å, and hollows of different stacking aren't told apart.", "search": "The learned potential PET-MAD began 18 scans and 40 guesses with the bonds half made, and refined the lowest, which it also tried at 24 other places. Another learned potential climbed from 32 copies of the lowest tops. DFT tried 2 of the lowest paths, and a lower one may exist. Moves between sites and conformers are taken to be faster than the step. One calculator jumped between all these structures, which is the likely cause of any warning on its trajectory's energy.", "known_errors": ["Against 15 barriers of small molecules on Ru, Rh, Ir and NiAl, derived from measurements (three are those of functionals that match molecular beams, one of them RPBE), the mean absolute error was 0.41 eV (46% of the mean size) in rev-vdW-DF2, 0.50 (55%) in r²SCAN+rVV10, 0.35 (39%) in optB88-vdW and 0.16 (18%) in RPBE. On average rev-vdW-DF2 put the 7 from the gas 0.56 eV (77%) too low, the 5 splittings on the surface 0.29 eV (31%) too low and the 3 recombinations 0.28 eV (22%) too high. In rev-vdW-DF2, 29 differences between them of over 0.2 eV (0.87 on average) were 58% off, and 86% had the right sign. So rev-vdW-DF2 missed our pass mark (0.2 eV and 25%, with differences under 50% off and 85% right in sign). RPBE met it. Trends between faces are barely tested. No measured case had a halogen, a precursor or a large ligand, or was on Mo or a silicide.", "In all 26 whole reactions that were checked against tabulated enthalpies (of metal halides, carbonyls and RuO₄), all four methods put the way from the gaseous precursor to the film too far uphill, by a mean 1.6 to 1.9 eV a molecule (47% to 57% of the mean size). Their spread doesn't show this error, and how it's shared among the steps is unknown.", "A random 162 steps were searched again on PET-MAD alone, about three times as hard and from another seed. In rev-vdW-DF2 its top was over 0.1 eV lower (about 14% of a typical barrier) in 24, and that much higher in 11. Only 10 of the lower ones were converged saddles that lead to the products, and those were at most 0.5 eV lower.", "As a test of the program alone, VASP made r²SCAN+rVV10 single points on the same structures for 1099 steps of smaller fragments without spin. Its barriers differed from our DFT code's by a mean 0.004 eV (0.6% of their mean size), and by at most 0.03."], "outcome": "The top is a saddle that was converged on DFT's forces, with a negative curvature along its mode. DFT relaxations from its two sides gave the structures before and after it. Those could stop at 0.05 eV/Å, so either may be a shelf and no true minimum.", "top_above_the_reactants_eV": {"rev-vdW-DF2": 0.82, "r²SCAN+rVV10": 0.93, "optB88-vdW": 0.84, "RPBE": 0.81, "range": "0.12 eV, 14% of their mean size (0.11 eV without RPBE)"}, "reaction_energy_eV": {"rev-vdW-DF2": 0.13, "r²SCAN+rVV10": 0.21, "optB88-vdW": 0.11, "RPBE": 0.01, "range": "0.20 eV, 174% of their mean size (0.10 eV without RPBE)", "signs": "too near zero to tell"}, "rates": {"about": "By transition-state theory, at kT/h over the highest in free energy of the top and the two sides, with no tunnelling, diffusion or count of equivalent paths. Where two fragments meet, a constant is per site, and is to be multiplied by both coverages. The adsorbate's atoms vibrate harmonically on a rigid slab, with imaginary modes and those under 50 cm⁻¹ raised to that, which understates the entropy of what is loosely bound.", "°C": [200, 300, 400], "forward": {"rev-vdW-DF2_zero_point_change_to_the_top_eV": -0.02, "rev-vdW-DF2_prefactor_over_the_top_at_300_°C_per_s": "5.5e+12", "log10_rate_constant_per_s": {"rev-vdW-DF2": [4.2, 5.7, 6.8], "r²SCAN+rVV10": [3.0, 4.7, 5.9], "optB88-vdW": [4.0, 5.6, 6.6], "RPBE": [4.3, 5.8, 6.8], "range": [1.3, 1.1, 0.9], "range_without_RPBE": [1.2, 1.0, 0.9]}}, "backward": {"rev-vdW-DF2_zero_point_change_to_the_top_eV": -0.03, "rev-vdW-DF2_prefactor_over_the_top_at_300_°C_per_s": "8.2e+12", "log10_rate_constant_per_s": {"rev-vdW-DF2": [5.8, 7.1, 8.0], "r²SCAN+rVV10": [5.6, 6.9, 7.8], "optB88-vdW": [5.5, 6.9, 7.8], "RPBE": [4.7, 6.2, 7.2], "range": [1.1, 0.9, 0.8], "range_without_RPBE": [0.3, 0.2, 0.2]}}}, "in_rev-vdW-DF2": {"apart": {"MoO2Cl2*": "Mo to 7 Mo; Cl to 2 Mo (×2); O to 2 Mo; O to 1 Mo", "B*": "B to 7 Mo", "MoO2Cl*": "Mo to 7 Mo; Cl to 1 Mo; O to 2 Mo (×2)", "BCl*": "B to 4 Mo; Cl to 1 Mo"}, "along_the_path": {"before": {"eV_against_the_top_on_the_structures_mesh": -0.47, "parting_Mo1–Cl2_Å": 2.52, "forming_Cl2–B6_Å": 2.97, "bonded": "Mo to 7 Mo; Cl to 2 Mo (×2); O to 2 Mo; O to 1 Mo; B to 4 Mo"}, "top": {"eV_against_the_top_on_the_structures_mesh": 0.0, "parting_Mo1–Cl2_Å": 3.56, "forming_Cl2–B6_Å": 2.1, "bonded": "Mo to 7 Mo; Cl to 3 Mo; Cl to 2 Mo; O to 2 Mo; O to 1 Mo; B to 4 Mo"}, "after": {"eV_against_the_top_on_the_structures_mesh": -0.02, "parting_Mo1–Cl2_Å": 3.79, "forming_Cl2–B6_Å": 1.88, "bonded": "Mo to 7 Mo; Cl to 1 Mo; Cl to 2 Mo; O to 2 Mo; O to 1 Mo; B to 4 Mo"}}, "at_the_top": {"bonds_to_the_slab_Å": {"Mo1–Mo(s)": [2.6, 2.69, 2.85, 2.92, 2.98, 3.06, 3.28], "Cl2–Mo(s)": [2.7, 2.74, 2.89], "Cl3–Mo(s)": [2.56, 2.61], "O4–Mo(s)": [2.0, 2.15], "O5–Mo(s)": [1.93], "B6–Mo(s)": [2.19, 2.2, 2.42, 2.43]}, "own_bonds_Å": {"Mo1–Cl3": 2.54, "Mo1–O4": 2.0, "Mo1–O5": 1.91, "Cl2–B6": 2.1}, "bader_charge_e": -2.61, "bader_charges_e": {"Mo1": 1.04, "Cl2": -0.58, "Cl3": -0.62, "O4": -1.05, "O5": -0.97, "B6": -0.42}, "work_function_eV": {"clean": 4.27, "with_it": 4.55}, "d_band_centre_of_the_bonded_atoms_when_clean_eV": -0.17, "largest_move_of_a_slab_atom_Å": 0.27, "wavenumbers_cm-1": "75i 92 103 105 127 144 165 168 181 208 232 259 384 388 438 445 498 625", "structure_Å": "Mo1 0.00 0.00 1.07; Cl2 3.11 1.56 1.80; Cl3 1.36 -1.99 1.85; O4 -1.88 -0.66 1.26; O5 -0.37 1.67 1.92; B6 4.60 0.87 0.49; Mo(s) 0.06 -0.18 -1.52; Mo(s) 1.72 1.79 -0.72; Mo(s) -2.38 0.31 -0.59; Mo(s) 0.90 -2.66 -0.63; Mo(s) -0.77 2.42 0.19; Mo(s) 2.65 -0.54 0.18; Mo(s) -1.68 -2.25 0.07; Mo(s) 3.44 3.63 0.04; Mo(s) 4.28 1.25 -1.65; Mo(s) 5.15 -1.19 -0.65; Mo(s) 6.76 0.79 0.04"}}, "run_times": ["a search for a fragment's poses with the learned potential PET-MAD (89 atoms): 990 s on 16 vCPUs (AMD EPYC).", "a search for a step's saddles with the learned potential PET-MAD (90 atoms): 2,699 s on 16 vCPUs (Intel Xeon).", "rev-vdW-DF2 search for a saddle and its ends in our DFT code, with the learned potential PET-MAD choosing the steps (90 atoms): 4,098 s on 16 vCPUs (Intel Xeon).", "rev-vdW-DF2 relaxation of a slab in our DFT code (84 atoms): 71 s on 16 vCPUs (Intel Xeon).", "rev-vdW-DF2 single point on a slab in our DFT code, with a search for lower electronic states, 3 runs (84 to 90 atoms): 55 to 929 s each on 16 vCPUs (AMD EPYC, Intel Xeon).", "r²SCAN+rVV10 single point on a slab in our DFT code, with a search for lower electronic states, 2 runs (84 to 90 atoms): 183 to 422 s each on 16 vCPUs (AMD EPYC, Intel Xeon).", "optB88-vdW single point on a slab in our DFT code, with a search for lower electronic states, 2 runs (84 to 90 atoms): 81 to 96 s each on 16 vCPUs (AMD EPYC, Intel Xeon).", "RPBE single point on a slab in our DFT code, with a search for lower electronic states, 2 runs (84 to 90 atoms): 93 to 168 s each on 16 vCPUs (AMD EPYC, Intel Xeon).", "searches for saddles and their ends with a learned potential, and not DFT (90 atoms): 42 s on one shared H100.", "rev-vdW-DF2 force constants of an adsorbate by finite differences in our DFT code (90 atoms): 661 s on 16 vCPUs (AMD EPYC)."]}